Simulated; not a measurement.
{"formula": "LaSbO4", "space_group": "P2_1/c", "property": "elastic stiffness", "method": {"name": "r²SCAN, from the stresses under strains of about 1% with the atoms relaxed, at 0 K", "program": "our DFT code", "known_error": "In our tests of r²SCAN on semiconductors and insulators without moments, the bulk modulus was typically 6% from the measured one (167 crystals), and the shear modulus 4%, mostly too high (57)."}, "notes": ["The constants are the independent ones, in Voigt's notation, with x along a and y in the plane of a and b.", "The first three moduli are a polycrystal's, as Hill's means of Reuss's and Voigt's bounds, and they give the sound speeds and the Debye temperature. The hydrostatic bulk modulus is a single crystal's, in the limit of zero pressure. The minimum conductivity is Cahill's estimate of what vibrations alone would carry in the same solid fully disordered, at high temperature, and isn't the crystal's.", "An elastically stable crystal can still have unstable vibrations.", "The values leave out spin–orbit coupling.", "The remaining notes are on the crystal's structure and ground state.", "The gap in r²SCAN is typically 20 to 30% too narrow, by our tests."], "caution": "Some of these results are doubtful; see the notes after them.", "values": {"bulk_modulus_GPa": 83.1, "shear_modulus_GPa": 45.1, "young_modulus_GPa": 114, "poisson_ratio": 0.27, "elastically_stable": true, "elastic_constants_GPa": {"C11": 143, "C12": 57.4, "C13": 77.7, "C22": 148, "C23": 65.8, "C33": 198, "C44": 57.8, "C55": 35.7, "C66": 54.4, "C15": 27.2, "C25": 29.0, "C35": 44.4, "C46": 0.8}, "density_g_per_cm3": 6.06, "hydrostatic_bulk_modulus_GPa": 67.1, "bulk_modulus_bounds_GPa": [67.1, 99.0], "shear_modulus_bounds_GPa": [41.3, 48.8], "universal_anisotropy_index": 1.4, "bulk_over_shear_modulus": 1.84, "young_moduli_along_x_y_z_GPa": [103, 112, 124], "linear_compressibilities_along_x_y_z_per_TPa": [5.01, 5.58, 4.31], "longitudinal_sound_speed_km_per_s": 4.86, "transverse_sound_speed_km_per_s": 2.73, "mean_sound_speed_km_per_s": 3.03, "debye_temperature_K": 368, "minimum_lattice_thermal_conductivity_W_per_m_K": 0.95}, "structure": {"cell": {"a": 5.421, "b": 5.095, "c": 13.672, "beta": 109.52}, "sites": [["La", "4e", 0.1553, 0.1994, 0.1638], ["Sb", "4e", 0.4189, 0.2485, 0.4306], ["O", "4e", 0.0877, 0.1244, 0.333], ["O", "4e", 0.2563, 0.5638, 0.4722], ["O", "4e", 0.3632, 0.0714, 0.5552], ["O", "4e", 0.4948, 0.1045, 0.8136]], "relaxed_in": "r²SCAN", "starting_structure": "a calculated one from the Materials Project"}, "ground_state": {"method": "r²SCAN", "program": "our DFT code", "energy_above_hull_meV_per_atom": 0, "magnetic_order": "none"}, "notes_on_the_results": {"notes": ["The crystal is so anisotropic that its polycrystal's bulk modulus, and what follows from that, is only a rough guide.", "The remaining notes are on the crystal's structure and ground state.", "Only estimates put some other structures of this formula higher, so one may still be lower. They rest partly on a stored DFT result in ABINIT's r²SCAN, shifted by a fit to the scale of our DFT code's r²SCAN, and partly on a structure that a learned potential relaxed, and DFT didn't."]}, "run_times": {"this_property": ["Our DFT code, r²SCAN relaxation in a fixed cell for the elastic constants, 9 runs (24 atoms, 60 k-points): from 14 s (3 steps) to 33 s (6 steps) on 16 vCPUs (AMD EPYC), summing to 3.5 min."]}}